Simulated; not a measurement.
{"formula": "Sr2NiMoO6", "space_group": "I4/m", "property": "electronic permittivity and Born charges", "method": {"name": "HSE06 perturbation theory, with the ions held, on the structure from r²SCAN+U (U = 2.4 eV on Ni and 2.7 eV on Mo), in its magnetic order and averaged over that order's domains", "program": "dft", "known_error": "In our tests of HSE06 on 15 magnetic insulators, beside four in which it gave no value or didn't finish, the electronic permittivity was typically 6% from the measured one, and no crystal's mean error was much over 10%, except in two compounds of Eu, whose values were 20 and 51% too high."}, "notes": ["The indices and the reflectance, at normal incidence, hold well below the gap and above the vibrations, and the polarisability is by Clausius and Mossotti's relation. A single permittivity is a mean over directions, and the single index and the reflectance follow from the mean electronic permittivity. The principal indices are listed lowest first, and the birefringence is their spread.", "Tensors have x along a and y in the plane of a and b, and a Born tensor is that of the atom at its site's listed position, with a row for each direction of the field. An element's sites are numbered in the structure's order.", "The structure's stability wasn't tested in HSE06.", "The remaining notes are on the crystal's structure and ground state.", "In our tests on oxides of divalent Mn or Ni, the gap in r²SCAN with a U was mostly too narrow, by up to 1.8 eV.", "r²SCAN+U can choose the wrong magnetic order, or give one to a crystal that really has none."], "values": {"electronic_permittivity": 4.73, "refractive_index": 2.17, "principal_refractive_indices": [2.172, 2.175, 2.175], "birefringence": 0.003, "reflectance_below_the_gap": 0.137, "electronic_polarisability_Å3_per_formula_unit": 16.1, "electronic_permittivity_tensor": [[4.73, 0, 0], [0, 4.73, 0], [0, 0, 4.72]], "born_charges_e": [{"site": "Sr", "mean": 2.58, "tensor": [[2.54, -0.08, 0], [0.08, 2.54, 0], [0, 0, 2.66]]}, {"site": "Ni", "mean": 2.62, "tensor": [[2.62, 0.13, 0], [-0.13, 2.62, 0], [0, 0, 2.6]]}, {"site": "Mo", "mean": 7.68, "tensor": [[7.71, -0.09, 0], [0.09, 7.71, 0], [0, 0, 7.63]]}, {"site": "O1", "mean": -2.56, "tensor": [[-1.69, -0.04, 0], [0.04, -1.69, 0], [0, 0, -4.31]]}, {"site": "O2", "mean": -2.58, "tensor": [[-3.4, -1.23, 0], [-1.33, -2.62, 0], [0, 0, -1.73]]}]}, "structure": {"cell": {"a": 5.541, "c": 7.948}, "sites": [["Sr", "4d", 0, 0.5, 0.25], ["Ni", "2a", 0, 0, 0], ["Mo", "2b", 0, 0, 0.5], ["O", "4e", 0, 0, 0.2589], ["O", "8h", 0.2228, 0.2949, 0]], "relaxed_in": "r²SCAN+U (U = 2.4 eV on Ni and 2.7 eV on Mo)", "starting_structure": "a measured one from the Crystallography Open Database"}, "ground_state": {"method": "r²SCAN+U", "program": "dft", "energy_above_hull_meV_per_atom": 0, "magnetic_order": "antiferromagnetic"}, "run_times": {"this_property": ["HSE06 single point (20 atoms, 24 k-points, spin-polarised): 6.7 min on 16 vCPUs (Intel Xeon).", "HSE06 DFPT permittivity and Born charges with their ground state (20 atoms, 24 k-points, spin-polarised): 16 min on 16 vCPUs (AMD EPYC).", "Together these used 6.0 vCPU-hours."]}}